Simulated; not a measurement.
{"formula": "Tl5Br2F3", "space_group": "C2/m", "property": "electric field gradients and quadrupole couplings", "method": {"name": "r²SCAN+rVV10", "program": "dft", "known_error": "In our tests on 74 crystals, 83 quadrupole couplings of various elements lay typically 10% from the measured ones, and within 25% four times in five, though small ones can be far off."}, "notes": ["The gradients are for atoms at rest. Vzz is the tensor's principal value of largest size. A coupling is the size of eQVzz/h, for the isotope's tabulated quadrupole moment Q (Stone, IAEA, INDC(NDS)-0833, 2021). A site's number counts its element's sites in the structure's order.", "Spin–orbit coupling is left out, which can move the gradients at and beside Tl. In our tests it moved some heavy elements' by next to nothing, and Bi's in Bi₂Se₃ by over half.", "We haven't compared a gradient at Tl1, Tl2 and Tl3 with measurement, so the known error doesn't cover it.", "The remaining notes are on the crystal's structure and ground state.", "Without spin–orbit coupling, the gap in r²SCAN+rVV10 of a halide of Tl or Pb is typically about 10% too narrow.", "With spin–orbit coupling a gap in r²SCAN+rVV10 is usually too narrow, so it needn't be nearer the real one than the gap without."], "caution": "The crystal's structure or ground state is in some doubt; see the notes after the results.", "structure": {"cell": {"a": 12.03, "b": 4.873, "c": 8.869, "beta": 99.48}, "sites": [["Tl", "2a", 0, 0, 0], ["Tl", "4i", 0.1368, 0, 0.4446], ["Tl", "4i", 0.381, 0, 0.239], ["Br", "4i", 0.3496, 0, 0.8217], ["F", "2d", 0, 0.5, 0.5], ["F", "4i", 0.0478, 0, 0.7016]], "relaxed_in": "r²SCAN+rVV10", "starting_structure": "a calculated one from the Alexandria database"}, "values": {"sites": {"Tl1": {"Vzz_1e21_V_per_m2": 11.0, "asymmetry": 0.05}, "Tl2": {"Vzz_1e21_V_per_m2": -17.3, "asymmetry": 0.41}, "Tl3": {"Vzz_1e21_V_per_m2": 13.7, "asymmetry": 0.56}, "Br": {"Vzz_1e21_V_per_m2": -3.83, "asymmetry": 0.2, "Vzz_axis": "at 85° to its shortest bond (to Tl)", "isotope": "79Br", "quadrupole_coupling_size_MHz": 28.6, "highest_NQR_line_MHz": 14.4}, "F1": {"Vzz_1e21_V_per_m2": 2.99, "asymmetry": 0.21}, "F2": {"Vzz_1e21_V_per_m2": 1.4, "asymmetry": 0.65}}}, "ground_state": {"method": "r²SCAN+rVV10", "program": "dft", "energy_above_hull_meV_per_atom": 42, "magnetic_order": "none"}, "notes_on_the_results": {"notes": ["By Löwdin's projections, Br's p orbital along the axis of Vzz holds 1.81 electrons, and the two across it 1.77 each on average. These counts move charge from anions to cations, so they compare only between sites with like neighbours, and to about 0.03 electron. In our tests an imbalance of under 0.2 electron followed the gradient poorly.", "The remaining notes are on the crystal's structure and ground state.", "The crystal's relaxation moved far from the starting structure."]}, "run_times": {"this_property": ["r²SCAN+rVV10 single point with electric field gradients (10 atoms, 162 k-points): 5 s on 16 vCPUs (AMD EPYC).", "r²SCAN+rVV10 single point (10 atoms, 162 k-points): 13 s on 16 vCPUs (Intel Xeon).", "Together these used 4.8 vCPU-minutes."]}}